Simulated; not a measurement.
{"formula": "La3PdSi3", "space_group": "Imm2", "property": "electric field gradients and quadrupole couplings", "method": {"name": "r²SCAN", "program": "our DFT code", "known_error": "In our tests on 74 crystals, none a known magnet or with a U, 83 quadrupole couplings lay typically 10% from the measured ones, but small ones can be far off, and in four salts with nearly degenerate d orbitals Fe's Mössbauer splittings were mostly 1.6 to 3 times too large."}, "notes": ["The gradients are for atoms at rest. Vzz is the tensor's principal value of largest size. A coupling is the size of eQVzz/h, for the isotope's tabulated quadrupole moment Q (Stone, IAEA, INDC(NDS)-0833, 2021). A site's number counts its element's sites in the structure's order.", "The gradient at Pd is what is left of large parts that cancel. In our repeats of gradients over 0.3 × 10²¹ V/m² that passed our other checks, our DFT code's and VASP's sizes differed by over a quarter at 3 of 36 sites of Pd and 12 of 55 of Pt.", "The gradients are those of the magnetic state, whose order, uneven filling of the orbitals or slight distortion can give a site a gradient or an asymmetry that the structure's symmetry forbids. Where it makes a site's atoms differ, the largest is given. An NQR line leaves out the hyperfine field of that order, which would split it."], "caution": "Some of these results are doubtful; see the notes after them.", "values": {"sites": {"La1": {"Vzz_1e21_V_per_m2": 4.65, "asymmetry": 0.52, "Vzz_axis": "along a", "isotope": "139La", "quadrupole_coupling_size_MHz": 23.2, "highest_NQR_line_MHz": 4.82}, "La2": {"Vzz_1e21_V_per_m2": 9.45, "asymmetry": 0.39, "Vzz_axis": "along c (towards a neighbouring Si)", "isotope": "139La", "quadrupole_coupling_size_MHz": 47.1, "highest_NQR_line_MHz": 9.93}, "La3": {"Vzz_1e21_V_per_m2": -6.01, "asymmetry": 0.33, "Vzz_axis": "along b", "isotope": "139La", "quadrupole_coupling_size_MHz": 29.9, "highest_NQR_line_MHz": 6.34}, "Pd": {"Vzz_1e21_V_per_m2": 19.5, "asymmetry": 0.02, "isotope": "105Pd", "quadrupole_coupling_size_MHz": 311, "highest_NQR_line_MHz": 93.3}, "Si1": {"Vzz_1e21_V_per_m2": 2.73, "asymmetry": 0.82}, "Si2": {"Vzz_1e21_V_per_m2": -0.73, "asymmetry": 0.38}, "Si3": {"Vzz_1e21_V_per_m2": 3.65, "asymmetry": 0.33}}}, "structure": {"cell": {"a": 4.15, "b": 4.41, "c": 18.755}, "sites": [["La", "2a", 0, 0, 0], ["La", "2a", 0, 0, 0.3685], ["La", "2b", 0, 0.5, 0.6837], ["Pd", "2b", 0, 0.5, 0.2483], ["Si", "2a", 0, 0, 0.5466], ["Si", "2a", 0, 0, 0.8225], ["Si", "2b", 0, 0.5, 0.1209]], "relaxed_in": "r²SCAN", "starting_structure": "a calculated one from the Alexandria database"}, "ground_state": {"method": "r²SCAN", "program": "our DFT code", "energy_above_hull_meV_per_atom": 32, "magnetic_order": "ferromagnetic", "kind_of_order_is_decided_in_this_method": false}, "notes_on_the_results": {"notes": ["At Pd, Si1, Si2 and Si3, a coarser mesh of k-points may change the gradient by up to a quarter, or by 0.04 × 10²¹ V/m² where it is small.", "Where the asymmetry is near 1, Vzz's sign and axis say little.", "The remaining notes are on the crystal's structure and ground state.", "The magnetic order is undecided, since a rougher run with opposed spins, which are slight within the atomic spheres, ended near or below parallel spins and wasn't followed up. DFT often gives a metal weak moments that the real one lacks, so this one's may not be real."]}, "run_times": {"this_property": ["Our DFT code, r²SCAN single point with electric field gradients, 2 runs (7 atoms, spin-polarised): 63 s (1,125 k-points) and 2.1 min (2,352 k-points) on 16 vCPUs (AMD EPYC)."]}}